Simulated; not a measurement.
{"formula": "MgV3O8", "space_group": "Cm", "property": "dielectric response", "method": {"name": "r²SCAN+U (U = 1 eV on V) finite displacements for the vibrations and the Born charges, by forces and Berry phases, and HSE06 perturbation theory for the electronic permittivity, at 0 K, in its magnetic order", "program": "dft", "known_error": "In our tests of this method on magnetic insulators in which HSE06 gave a value, most of them with a U, the electronic permittivity was typically 5% from the measured one (12 crystals, whose mean errors reached 10%), and the static one typically 7% (15, many measured at room temperature, whose mean errors reached 21%)."}, "notes": ["Perturbation theory here doesn't take r²SCAN with spin, so the electronic permittivity is HSE06's, on the same structure.", "The indices and the reflectance, at normal incidence, hold well below the gap and above the vibrations, and the polarisability is by Clausius and Mossotti's relation. A single permittivity is a mean over directions, and the single index and the reflectance follow from the mean electronic permittivity. The principal indices are listed lowest first, and the birefringence is their spread.", "Tensors have x along a and y in the plane of a and b, and a Born tensor is that of the atom at its site's listed position, with a row for each direction of the field. An element's sites are numbered in the structure's order.", "The listed frequencies are harmonic, at Γ and transverse, with each degenerate set given once, and a negative one is imaginary. Stability away from Γ wasn't calculated.", "The remaining notes are on the crystal's structure and ground state.", "r²SCAN+U can choose the wrong magnetic order, or give one to a crystal that really has none.", "A U can give moments to a compound with one d electron that really has none, as it does the metal SrVO₃, and VO₂, whose ions really pair."], "caution": "Some of these results are doubtful; see the notes after them.", "structure": {"cell": {"a": 12.037, "b": 3.695, "c": 6.428, "beta": 106.34}, "sites": [["Mg", "2a", 0, 0, 0], ["V", "2a", 0.106, 0, 0.581], ["V", "2a", 0.304, 0, 0.0301], ["V", "2a", 0.409, 0, 0.6057], ["O", "2a", 0.0718, 0, 0.3203], ["O", "2a", 0.1598, 0, 0.9578], ["O", "2a", 0.2557, 0, 0.6601], ["O", "2a", 0.3478, 0, 0.3221], ["O", "2a", 0.4465, 0, 0.9318], ["O", "2a", 0.573, 0, 0.6205], ["O", "2a", 0.826, 0, 0.0238], ["O", "2a", 0.9505, 0, 0.6477]], "relaxed_in": "r²SCAN+U (U = 1 eV on V)", "starting_structure": "a calculated one from the Alexandria database"}, "values": {"static_permittivity": null, "electronic_permittivity": 5.6, "ionic_permittivity": null, "refractive_index": 2.37, "principal_refractive_indices": [2.237, 2.36, 2.496], "birefringence": 0.26, "reflectance_below_the_gap": 0.165, "electronic_polarisability_Å3_per_formula_unit": 19.8, "static_permittivity_tensor": null, "electronic_permittivity_tensor": [[5.26, 0, 0.28], [0, 6.23, 0], [0.28, 0, 5.32]], "born_charges_e": [{"site": "Mg", "mean": 2.43, "tensor": [[2.75, 0, 0.14], [0, 1.77, 0], [0.26, 0, 2.76]]}, {"site": "V1", "mean": 4.91, "tensor": [[4.89, 0, 1.35], [0, 5.85, 0], [1.3, 0, 3.97]]}, {"site": "V2", "mean": 7.42, "tensor": [[4.55, 0, 0.83], [0, 10.75, 0], [-0.24, 0, 6.96]]}, {"site": "V3", "mean": 5.84, "tensor": [[4.76, 0, -0.56], [0, 5.49, 0], [-0.03, 0, 7.27]]}, {"site": "O1", "mean": -1.51, "tensor": [[-0.8, 0, -0.55], [0, -0.87, 0], [-0.17, 0, -2.86]]}, {"site": "O2", "mean": -2.06, "tensor": [[-3.21, 0, -1.0], [0, -1.11, 0], [-1.17, 0, -1.87]]}, {"site": "O3", "mean": -1.86, "tensor": [[-2.65, 0, -0.77], [0, -0.76, 0], [-0.38, 0, -2.18]]}, {"site": "O4", "mean": -3.09, "tensor": [[-0.72, 0, -0.07], [0, -1.48, 0], [-0.45, 0, -7.08]]}, {"site": "O5", "mean": -2.72, "tensor": [[-2.83, 0, 0.57], [0, -2.04, 0], [1.01, 0, -3.29]]}, {"site": "O6", "mean": -2.85, "tensor": [[-3.16, 0, -0.04], [0, -4.58, 0], [-0.47, 0, -0.81]]}, {"site": "O7", "mean": -3.58, "tensor": [[-1.01, 0, -0.03], [0, -8.28, 0], [0.29, 0, -1.45]]}, {"site": "O8", "mean": -2.91, "tensor": [[-2.57, 0, 0.14], [0, -4.75, 0], [0.06, 0, -1.41]]}], "infrared_active_frequencies_cm-1": [-343, 140, 140, 152, 182, 210, 212, 237, 247, 279, 289, 292, 297, 304, 329, 357, 378, 384, 389, 424, 444, 474, 479, 482, 485, 522, 530, 651, 698, 732, 763, 891, 1019], "permittivity_that_each_adds": null, "other_optical_frequencies_cm-1": [], "highest_polar_longitudinal_frequency_cm-1": 1070}, "ground_state": {"method": "r²SCAN+U", "program": "dft", "energy_above_hull_meV_per_atom": 66, "magnetic_order": "ferromagnetic", "kind_of_order_is_decided_in_this_method": false}, "notes_on_the_results": {"notes": ["The static permittivity is too unsure to count as a result. A vibration at Γ is imaginary, at 343i cm⁻¹, so in r²SCAN+U the crystal would distort, unless zero-point motion or heat holds it. The ions' response holds only at a minimum. Moving the atoms along the vibration at 343i cm⁻¹ would lower the space group to P1. From the electrons and the real vibrations alone, the static permittivity would be 22.7 along b, and from 15.8 to 47.5 in the plane of a and c, with a mean of 28.7. That leaves out a polar vibration that came out imaginary or at zero, so a real crystal's value may be far higher for a field along that vibration's dipole.", "The lowest optical vibration's kinetic energy is 64% V and 35% O, and the highest one's 80% O and 20% V.", "By site, the lowest vibration's kinetic energy is 63% V2 and 26% O7.", "Where the gap without exact exchange is narrow or closed, as it is here, HSE06's electronic permittivity can be far off.", "For comparison, the crystal was relaxed again and calculated wholly in PBEsol, with a U of 2.4 eV on V. Its volume there is 0.3% smaller. Its gap on the k-mesh is then 0.51 eV. That gives a mean electronic permittivity of 7.86 and no firm static one, with the lowest vibration at 330i cm⁻¹. That relaxation, and any run in PBEsol with phonons or Berry phases, count in this record's times, but not in its values.", "The remaining notes are on the crystal's structure and ground state.", "Another structure of this formula, one from the Materials Project in space group P2_1/c, lies 63 meV per atom below the crystal.", "The magnetic order is undecided, since the lowest states are too close to rank with confidence."]}, "run_times": {"this_property": ["r²SCAN+U finite-difference Γ-point phonons with their ground state (12 atoms, 160 k-points, spin-polarised): 15 min on 16 vCPUs (Intel Xeon).", "r²SCAN+U single point with Berry-phase polarisation, 49 runs (12 atoms, 600 k-points, spin-polarised): 24 s to 2.8 min each on 16 vCPUs, summing to 48 min.", "HSE06 single point (12 atoms, 72 k-points, spin-polarised): 4.9 min on 16 vCPUs (Intel Xeon).", "HSE06 DFPT permittivity and Born charges with their ground state (12 atoms, 72 k-points, further k-points of its own for the field's response, spin-polarised): 9.7 min on 32 vCPUs (Intel Xeon).", "PBEsol+U single point, 5 runs (12 atoms, spin-polarised): from 7 s (36 k-points, light settings) to 32 s (288 k-points) on 4 vCPUs (AMD EPYC), summing to 77 s.", "PBEsol+U search for the lowest filling of the orbitals, 2 runs (12 atoms, 16 k-points, spin-polarised, light settings): 7 to 22 s each on 4 vCPUs (AMD EPYC).", "PBEsol+U relaxation (12 atoms, 128 k-points, spin-polarised, 7 steps): 18 s on 16 vCPUs (AMD EPYC).", "PBEsol+U single point with band energies, 3 runs (12 atoms, 288 k-points, spin-polarised): from 13 s (bands at 11 k-points) to 28 s (bands at 283 k-points) on 16 vCPUs (AMD EPYC), summing to 58 s.", "PBEsol+U DFPT Γ-point phonons, permittivity and Born charges with their ground state (12 atoms, 288 k-points, further k-points of its own for the field's response, spin-polarised): 90 s on 16 vCPUs (AMD EPYC).", "Together these used 24 vCPU-hours."]}}